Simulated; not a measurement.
{"formula": "SrTiO3", "space_group": "P4mm", "property": "point defect", "of": {"defect": "O vacancy", "site": ["O", "1b", 0.5, 0.5, 0.0161]}, "method": {"name": "HSE06 supercell at one k-point, with the atoms held where r²SCAN left them after a search in PBEsol, and corrected for its size", "program": "VASP 6.6.1, with our DFT code for the band gap and the permittivities, and pydefect 0.10.1 for the correction", "known_error": "Seven anion vacancies' levels were 0.5 eV from measured ones on average."}, "notes": ["A shallow level's depth isn't the hybrid's own, since the model takes its mass and permittivity from the study in r²SCAN. In such a compound of Ti, HSE06's gap may be too wide as well as too narrow, and the levels' depths err with it.", "The remaining notes are on the crystal's structure and ground state.", "The gap in r²SCAN is typically 20 to 30% too narrow, by our tests."], "caution": "Some of these results are doubtful; see the notes after them.", "values": {"host_band_gap_eV": 3.36, "stable_charges": [2, 1, 0], "further_charges_may_be_stable": true, "transition_levels": [{"charges": "+2/+1", "above_valence_band_eV": 3.36, "below_conduction_band_eV": 0.0, "kind": "shallow donor"}, {"charges": "+1/0", "above_valence_band_eV": 3.36, "below_conduction_band_eV": 0.0, "kind": "shallow donor"}]}, "structure": {"cell": {"a": 3.904, "c": 3.922}, "sites": [["Sr", "1a", 0, 0, 0], ["Ti", "1b", 0.5, 0.5, 0.4965], ["O", "1b", 0.5, 0.5, 0.0161], ["O", "2c", 0.5, 0, 0.516]], "relaxed_in": "r²SCAN", "starting_structure": "a calculated one from the Open Quantum Materials Database"}, "ground_state": {"method": "r²SCAN", "program": "our DFT code", "energy_above_hull_meV_per_atom": 0, "magnetic_order": "none"}, "notes_on_the_results": {"notes": ["By its imaginary polar vibration the perfect crystal would distort at 0 K, and these numbers are for the undistorted form.", "Charges from +2 to 0 were calculated, in a supercell of 60 atoms whose images lie 9.6 Å apart. There, at one mean-value k-point, away from Γ, VASP relaxed seven defect structures with PBEsol, and then, with r²SCAN, the best at each charge that the defect held. A relaxation stops, often at its first step in the second functional, once it is predicted to gain under 4 meV more in the first or 8 meV in the second, and that gain is counted. One that runs out of steps may have up to 50 meV left. The size correction (after Kumagai and Oba) uses a static permittivity taken as 109 to over 200 by axis. In our DFT code's perturbation theory with r²SCAN a polar vibration is imaginary, at 51i cm⁻¹, so the crystal has no static permittivity of its own, and that vibration is taken as real and very soft. Of two sites it is on the one that is lowest at a charge of +2, by 0.13 eV in PBEsol. Its other charges were started only there, and on another site its levels may differ.", "VASP then ran HSE06 on two of the defect's structures and on the perfect cell, with the atoms held. Those are the states that were stable in r²SCAN or might become so, and the hybrid hasn't tested any other charge. The valence-band top is the perfect cell's highest level, moved by r²SCAN's step from its k-point to the true top, and the gap of 3.4 eV is HSE06's by our DFT code.", "As the Fermi level rises through the gap, the defect's charge goes from +2 to +1, then 0. (+2/+1) is shallow: no deeper state of its electron was found, and a hydrogen-like model with a calculated band mass of 0.63 free-electron masses binds it by under 0.01 eV. (+1/0) is shallow: no deeper state of its electron was found, and a hydrogen-like model with a calculated band mass of 0.63 free-electron masses binds it by under 0.01 eV. No negative state was found to be stable in the gap.", "Counting from the valence-band top, the study from r²SCAN's energies, in the same gap, has (+2/+1) shallow, under 0.01 eV from the conduction-band bottom by a hydrogen-like model; (+1/0) shallow, under 0.01 eV from the conduction-band bottom by a hydrogen-like model.", "At a charge of +2, its 2 nearest Ti (at first 1.88 to 2.04 Å away) move about 0.15 Å outwards.", "In HSE06 some of the charge is in a band at a charge of +1, so that state is left out.", "No run was made at a negative charge, since the search stops where PBEsol shows no level of the defect's own for more electrons, so such a state isn't ruled out.", "These further numbers aren't settled. A state at a charge of +1 isn't counted, since some of the charge is in a band. If it is counted, then by HSE06's own states, at +2 and +1, (+2/+1) lies 0.10 eV inside the conduction band. The energy of so spread an electron depends on the cell. At its one k-point, the perfect crystal's lowest empty level lies 0.32 eV above the conduction-band bottom, and the electron gains up to 0.18 eV by exchange with itself."]}, "run_times": {"this_property": ["Our DFT code, r²SCAN single point, 2 runs (5 atoms): 5 s (128 k-points) and 13 s (588 k-points) on 4 vCPUs.", "Our DFT code, HSE06 single point with band energies (5 atoms, 128 k-points, bands at 2 k-points): 11 s on 16 vCPUs (AMD EPYC).", "Our DFT code, r²SCAN single point with band energies (5 atoms, 384 k-points, bands at 4 k-points): 6 s on 4 vCPUs (AMD EPYC).", "Our DFT code, r²SCAN DFPT Γ-point phonons, permittivity and Born charges with their ground state (5 atoms, 250 k-points, further k-points of its own for the field's response): 21 s on 4 vCPUs (AMD EPYC).", "pydefect, finite-size charge corrections, 8 runs: 2 to 3 s each on 4 vCPUs, summing to 21 s.", "Its runs, timed or not, include those on the perfect crystal, and the semilocal search for the defect's structures."]}}